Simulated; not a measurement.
{"formula": "ScHf2Si2", "space_group": "P4/mbm", "property": "electric field gradients and quadrupole couplings", "method": {"name": "r²SCAN", "program": "dft", "known_error": "In our tests on 74 crystals, none a known magnet or with a U, 83 quadrupole couplings lay typically 10% from the measured ones, but small ones can be far off, and in four salts with nearly degenerate d orbitals Fe's Mössbauer splittings were mostly 1.6 to 3 times too large."}, "notes": ["The gradients are for atoms at rest. Vzz is the tensor's principal value of largest size. A coupling is the size of eQVzz/h, for the isotope's tabulated quadrupole moment Q (Stone, IAEA, INDC(NDS)-0833, 2021).", "Spin–orbit coupling is left out, which can move the gradients at and beside Hf. In our tests it moved some heavy elements' by next to nothing, and Bi's in Bi₂Se₃ by over half.", "The gradients are those of the magnetic state, whose order, uneven filling of the orbitals or slight distortion can give a site a gradient or an asymmetry that the structure's symmetry forbids. Where it makes a site's atoms differ, the largest is given. An NQR line leaves out the hyperfine field of that order, which would split it."], "caution": "Some of these results are doubtful; see the notes after them.", "values": {"sites": {"Sc": {"Vzz_1e21_V_per_m2": 1.06, "asymmetry": 0.0, "Vzz_axis": "along c", "isotope": "45Sc", "quadrupole_coupling_size_MHz": 5.64, "highest_NQR_line_MHz": 1.21}, "Hf": {"Vzz_1e21_V_per_m2": 9.54, "asymmetry": 0.3, "isotope": "177Hf", "quadrupole_coupling_size_MHz": 777, "highest_NQR_line_MHz": 165}, "Si": {"Vzz_1e21_V_per_m2": 2.14, "asymmetry": 0.12}}}, "structure": {"cell": {"a": 7.018, "c": 3.695}, "sites": [["Sc", "2a", 0, 0, 0], ["Hf", "4h", 0.1709, 0.6709, 0.5], ["Si", "4g", 0.3759, 0.8759, 0]], "relaxed_in": "r²SCAN", "starting_structure": "a calculated one from the Alexandria database"}, "ground_state": {"method": "r²SCAN", "program": "dft", "energy_above_hull_meV_per_atom": 54, "magnetic_order": "ferromagnetic", "kind_of_order_is_decided_in_this_method": false}, "notes_on_the_results": {"notes": ["At Hf and Si, a coarser mesh of k-points may change the gradient by up to a quarter, or by 0.04 × 10²¹ V/m² where it is small.", "The remaining notes are on the crystal's structure and ground state.", "The magnetic order is undecided, since a rougher run with opposed spins, which are slight within the atomic spheres, ended near or below parallel spins and wasn't followed up. DFT often gives a metal weak moments that the real one lacks, so this one's may not be real."]}, "run_times": {"this_property": ["r²SCAN single point with electric field gradients, 2 runs (10 atoms, spin-polarised): 47 s (1,078 k-points) and 82 s (2,156 k-points) on 16 vCPUs (AMD EPYC)."]}}